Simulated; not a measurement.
{"formula": "Sc2Ag4Zn3", "space_group": "Fmmm", "property": "orbital make-up of the electronic states", "method": {"name": "r²SCAN, with Löwdin's projections of the states", "program": "our DFT code", "known_error": "In our tests on 61 crystals, our DFT code and VASP agreed within 0.05 eV on a centre and 1 point on a share nine times in ten, but another choice of orbitals often changes a share by 10 to 60% of itself, and typically moves a centre by 0.1 eV, or by 0.3 for an early metal's d and 0.7 for a metal's p."}, "notes": ["Our DFT code projects the states on free atoms' orbitals, made orthogonal by Löwdin's method, and our own script averages over energy, so counts and shares are approximate.", "A shell's centre is the mean energy of the middle 80% of its filled states, over all its element's atoms, and its marks are the means around their 10% and 90% points. Its count includes its share of the bonds, so a formally empty shell has one too.", "In our tests against measurement (in arXiv:1505.05245 and arXiv:2007.11150), r²SCAN put the d states of Zn and Cd 1.6 to 3.2 eV too high.", "Energies are from the Fermi level, and states are counted down to −12 eV, or −17 for Sc 3d and Zn 3d. A shell may have gaps between its marks, so its centre is a mean and needn't be a level. Weight in a distant band can pull a mark far out, and the centre too.", "Densities of states are of both spins, and are converged to about 5%, except beside narrow peaks and in dips. Those at the Fermi level are averaged over about 0.1 eV, so beside a steep edge they take in its tail.", "The d shell of Sc is wide enough to take in part of the neighbours' states, so its weight in the filled states and at the Fermi level can be too high."], "caution": "Some of these results are doubtful; see the notes after them.", "values": {"filled_shells": {"Sc 3d": {"electrons_per_atom": 2.0, "centre_eV": -1.62, "lower_mark_eV": -5.7, "upper_mark_eV": -0.2}, "Ag 4d": {"electrons_per_atom": 9.8, "centre_eV": -5.12, "lower_mark_eV": -6.1, "upper_mark_eV": -4.0}, "Zn 3d": {"electrons_per_atom": 10.0, "centre_eV": -7.5, "lower_mark_eV": -8.0, "upper_mark_eV": -6.8}}, "states_at_the_fermi_level_per_eV_per_atom": 0.53, "mean_states_per_eV_per_atom_in_ranges_from_the_fermi_level": {"−1.5 to 0 eV": 0.45, "−0.3 to 0 eV": 0.58, "0 to 0.3 eV": 0.44, "0 to 1.5 eV": 0.43}, "shares_at_the_fermi_level_percent": {"Sc 3d": 52, "Ag 4d": 4, "Zn 3d": 1, "the rest": 43}, "states_at_the_fermi_level_per_eV_per_atom_of_its_element": {"Sc 3d": 1.25, "Ag 4d": 0.045, "Zn 3d": 0.011}}, "structure": {"cell": {"a": 5.018, "b": 9.054, "c": 13.465}, "sites": [["Sc", "8i", 0, 0, 0.3746], ["Ag", "16m", 0, 0.1565, 0.1738], ["Zn", "4a", 0, 0, 0], ["Zn", "8e", 0.25, 0.25, 0]], "relaxed_in": "r²SCAN", "starting_structure": "a guess, made by putting other elements into another crystal's structure, and relaxing or resizing it with learned potentials"}, "ground_state": {"method": "r²SCAN", "program": "our DFT code", "energy_above_hull_meV_per_atom": 0, "magnetic_order": "none"}, "notes_on_the_results": {"notes": ["Within 1.5 eV of the Fermi level the density of states, per eV and atom and averaged over about 0.1 eV, is highest (0.65) at the upper end of that range. Within 1.5 eV of the Fermi level it is lowest (0.28) at +0.75 eV.", "The rest of the states lies in shells that aren't named, such as most elements' outer s, or in no orbital, as between the atoms. At the Fermi level it is so large that the named shells are a poor description. Most metals' empty p shells aren't projected on, so their neighbours' counts and shares take in part of that weight."]}, "run_times": {"this_property": ["Our DFT code, r²SCAN single point with density of states (9 atoms, 9×9×9 k-mesh, 16×16×16 k-mesh for the density of states): 40 s on 16 vCPUs (AMD EPYC)."]}}